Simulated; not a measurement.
{"formula": "RhSbS", "space_group": "P2_13", "property": "spin–orbit splittings at the band edges", "method": {"name": "r²SCAN with spin–orbit coupling", "program": "our DFT code", "known_error": "In our tests on 11 semiconductors with no atom heavier than tellurium, r²SCAN's split-off energies were typically 5% under the measured ones (in Carrier and Wei, arXiv:cond-mat/0403409), while its gaps are usually too narrow, and its spin splittings have had only one test against measurement (Sakano et al., arXiv:1205.3005)."}, "notes": ["The bands, and so the gap, were made self-consistent with spin–orbit coupling, with no atom moved.", "Coordinates of k are in the reciprocal axes of the conventional cell."], "caution": "The crystal's structure or ground state is in some doubt; see the notes after the results.", "values": {"r²SCAN_gap_without_the_coupling_eV": 1.1, "r²SCAN_gap_with_the_coupling_eV": 1.04, "valence_top_at": "near k = (0.38, 0.35, 0)", "conduction_bottom_at": "near k = (0.19, 0, 0.01)", "valence_spin_splitting_meV": 110, "conduction_spin_splitting_meV": 11}, "structure": {"cell": {"a": 6.07}, "sites": [["Rh", "4a", 0.261, 0.261, 0.261], ["Sb", "4a", 0.6296, 0.6296, 0.6296], ["S", "4a", 0.8674, 0.8674, 0.8674]], "relaxed_in": "r²SCAN", "starting_structure": "a calculated one from the Materials Project"}, "ground_state": {"method": "r²SCAN", "program": "our DFT code", "energy_above_hull_meV_per_atom": 0, "magnetic_order": "none"}, "notes_on_the_results": {"notes": ["Without the coupling, neither edge is a threefold level that lies clear of the other bands, so no split-off energy is given.", "Spins at the valence edge: the band's two branches lie 114 meV apart. The edge lies 0.194 Å⁻¹ from M, where time reversal makes them meet, and 290 meV higher than the band there. That is more than the splitting, so the edge has been moved by something else, and no Rashba coefficient describes it.", "Spins at the conduction edge: the band's two branches lie 11 meV apart. The edge lies 0.194 Å⁻¹ from Γ, where time reversal makes them meet, and 93 meV lower than the band there. That is more than the splitting, so the edge has been moved by something else, and no Rashba coefficient describes it.", "The remaining notes are on the crystal's structure and ground state.", "Only estimates put some other structures of this formula higher, so one may still be lower. They rest partly on a stored DFT result in VASP's r²SCAN+D3, shifted by a fit to the scale of our DFT code's r²SCAN, and partly on a structure that a learned potential relaxed, and DFT didn't.", "Without spin–orbit coupling, a narrow gap in r²SCAN of a compound of Sb, Te, Hg or Tl can be too wide as well as too narrow."]}, "run_times": {"this_property": ["Our DFT code, r²SCAN+SOC single point with band energies (12 atoms, 54 k-points, with a search for the band edges): 4.4 min on 16 vCPUs (AMD EPYC)."]}}